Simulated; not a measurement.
{"formula": "V4AuGaC2", "space_group": "P-6m2", "property": "phonon-limited electrical resistivity", "method": {"name": "Harmonic phonons and their coupling to the electrons by linear response in PBEsol, with spin–orbit coupling, and then the Boltzmann equation, whose result our own script scales to the converged plasma energy", "program": "dft", "known_error": "In our tests on 16 heavy metals it gave 0.6 to 1.3 times the measured resistivities, and typically 0.85 times."}, "notes": ["The mesh of phonons stands for a supercell 12 Å wide. The electrons' smearing of 0.4 eV, with which the phonons were calculated, can hide a weak charge-density wave. For the sums over the Fermi surface, the phonons and their coupling were interpolated onto a much denser mesh.", "The resistivity that is given without an axis is the inverse of the conductivity's mean over directions, the mean free path is a mean too, and the plasma energy a root mean square.", "The wire is a square one along the best of three directions at right angles, whose walls scatter every electron diffusely. Wires in other directions may differ: in our two tests on cubic metals, they gave up to 7% more in NiAl, and about twice as much in ReO₃.", "In our tests on 19 superconductors, which were without spin–orbit coupling, λ in PBEsol missed the value inferred from experiment by a factor of 1.4 on average.", "It's in PBEsol since we don't run r²SCAN's linear response with spin–orbit coupling."], "caution": "Some of these results are doubtful; see the notes after them.", "values": {"resistivity_300K_microohm_cm": 20, "resistivity_by_axis_300K_microohm_cm": {"a": 15, "c": 47}, "resistivity_rise_300K_percent_per_K": 0.43, "resistivity_77K_microohm_cm": 1.8, "resistivity_of_8nm_wire_along_best_of_three_axes_300K_microohm_cm": 26, "current_weighted_mean_free_path_300K_nm": 8.5, "drude_lifetime_300K_fs": 23, "electronic_thermal_conductivity_by_wiedemann_franz_300K_W_per_m_K": 37, "plasma_energy_eV": 3.3, "plasma_energy_by_axis_eV": {"a": 3.8, "c": 2.1}, "root_mean_square_fermi_speed_1e6_m_per_s": 0.34, "states_of_both_spins_at_fermi_level_per_eV_per_atom": 0.44, "electron_phonon_coupling_lambda": 0.21, "transport_electron_phonon_coupling": 0.22, "phonon_energy_below_which_half_of_the_transport_coupling_lies_meV": 32, "phonon_energy_below_which_half_of_the_resistivity_at_77K_lies_meV": 15}, "structure": {"cell": {"a": 2.928, "c": 13.006}, "sites": [["V", "2g", 0, 0, 0.3385], ["V", "2h", "1/3", "2/3", 0.1724], ["Au", "1a", 0, 0, 0], ["Ga", "1d", "1/3", "2/3", 0.5], ["C", "2i", "2/3", "1/3", 0.2542]], "relaxed_in": "r²SCAN", "starting_structure": "a calculated one from the Open Quantum Materials Database"}, "ground_state": {"method": "r²SCAN", "program": "dft", "energy_above_hull_meV_per_atom": 1, "magnetic_order": "none"}, "notes_on_the_results": {"notes": ["The values aren't for the structure given, but for the one to which it relaxes again in PBEsol without spin–orbit coupling, where its volume is 1.9% smaller.", "The density of states is averaged over much less than 0.1 eV, and a mean over that range differs from it.", "In μΩ cm, the resistivity is 1207 times the transport coupling, λ_tr, over the square of the plasma energy in eV, times 0.85 for how fully 300 K excites the phonons, and times 0.97 for the rest: the current favours the states that scatter least, and the bands change within kT of the Fermi level. The rise with temperature and the value at 77 K are by Ziman's formula, which at 77 K lay 10 to 80% above the full Boltzmann equation in our tests.", "The mean free path isn't scaled to the converged plasma energy, and its convergence with the mesh for the Fermi surface wasn't checked. With an eighth of the points on the mesh for the Fermi surface, the resistivity comes out within 1%, and the wire's differs by under 1%. The full mesh's density of states is within 3% of the converged one. The phonons' own mesh wasn't refined. At q = (0, 0, 0.5) and q = (0.5, 0, 0.5) in the reciprocal axes of the cell that is given, where a distortion would double the primitive cell, the phonons are merely interpolated, so an instability there could be missed."]}, "run_times": {"this_property": ["PBEsol single point, 2 runs (8 atoms): 8 s (128 k-points) and 22 s (1,156 k-points) on 4 vCPUs (Intel Xeon).", "PBEsol relaxation (8 atoms, 507 k-points, 6 steps): 24 s on 4 vCPUs (Intel Xeon).", "PBEsol+SOC DFPT electron–phonon coupling with its ground state, Boltzmann resistivity and Eliashberg equations (8 atoms, 432 k-points, 16-point q-mesh, 8,192-point fine k- and q-mesh): 41 min on 60 vCPUs (Intel Xeon).", "Together these used 41 vCPU-hours."]}}